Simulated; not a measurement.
{"formula": "BaHgBe2F8", "space_group": "C2/m", "property": "refractive index and optical absorption", "method": {"name": "r²SCAN by independent particles, moved to HSE06's gap, without excitons, local fields, phonons or spin–orbit coupling", "program": "dft", "known_error": "In our tests on 54 crystals with direct gaps over 1.2 eV, it missed the refractive index measured below the gap by 3% on average, while Abbe numbers were about a quarter too high, and absorption near the edge was often only half the measured."}, "notes": ["If p, d or f levels of Hg form a band edge, spin–orbit coupling mixes them, which can brighten a weak or forbidden transition, though not one that parity forbids, and can shrink the spread between polarisations.", "The onsets rest on HSE06's gap, which is too narrow in such halides, and leave out excitons, which lower a real edge and so take back part of that error. In our tests on five, that gap lay from 1.5 eV under the measured edge of absorption to 0.3 above it.", "The remaining notes are on the crystal's structure and ground state.", "The gap of a halide in r²SCAN is typically 25 to 35% too narrow, by our tests.", "With spin–orbit coupling a gap in r²SCAN is usually too narrow, so it needn't be nearer the real one than the gap without."], "caution": "Some of these results are doubtful; see the notes after them.", "values": {"refractive_index_at_long_wavelengths": 1.48, "electronic_permittivity": 2.18, "refractive_index_at_589_nm": 1.48, "refractive_index_at_589_nm_by_polarisation": {"along b": 1.47, "at 16° from a": 1.48, "at 21° from c": 1.5}, "birefringence_at_long_wavelengths": 0.027, "birefringence_at_589_nm": 0.029, "abbe_number": 75, "onset_of_direct_absorption_at_1_per_μm_eV": 6.19, "onset_above_band_gap_eV": 0.55, "onset_of_direct_absorption_at_10_per_μm_eV": 7.12, "direct_absorption_at_589_nm_per_μm": 0, "efficiency_of_an_ideal_solar_cell_0.5_μm_thick_by_direct_absorption_percent": 0.0}, "structure": {"cell": {"a": 7.758, "b": 5.361, "c": 8.292, "beta": 94.96}, "sites": [["Ba", "2a", 0, 0, 0], ["Hg", "2c", 0, 0, 0.5], ["Be", "4i", 0.4007, 0, 0.7332], ["F", "4i", 0.2808, 0, 0.575], ["F", "4i", 0.3205, 0, 0.8997], ["F", "8j", -0.0138, 0.2617, 0.2684]], "relaxed_in": "r²SCAN", "starting_structure": "a calculated one from the Alexandria database"}, "ground_state": {"method": "r²SCAN", "program": "dft", "energy_above_hull_meV_per_atom": 51, "magnetic_order": "none"}, "notes_on_the_results": {"notes": ["Every transition is moved up by 1.46 eV, which makes the least direct gap 5.93 eV, as in HSE06. The band gap in HSE06 is 5.64 eV, and without phonons nothing is absorbed between the two.", "The transition across r²SCAN's least direct gap, at Γ, is forbidden or nearly so: its Kane energy 2|p|²/m is under 0.01 eV. The first transition at that point whose mean Kane energy is 1 eV or more lies 1.32 eV higher.", "Some polarisation reaches 1 per μm at 6.07 eV, and at 6.95 eV all of them do, a spread of 0.88 eV. The first polarisation lies at 23° from a and the last at 34° from c, 38° apart.", "Up to 13 eV, the mean ε₂, smoothed by 0.1 eV, has peaks of 1.2 at 7.7 eV, 0.42 at 9.5 eV and 0.77 at 10.4 eV.", "Spin–orbit coupling, which is left out, narrows the least direct gap by 0.15 eV, and may move the onsets by as much."]}, "run_times": {"this_property": ["HSE06 single point with band energies (12 atoms, 36 k-points, bands at 3 k-points): 20 s on 16 vCPUs (Intel Xeon).", "r²SCAN single point with independent-particle optics (12 atoms, 96 k-points, 24-point k-mesh for the optics, 87 bands, k·p interpolation between the k-points): 79 s on 4 vCPUs (Intel Xeon).", "r²SCAN single point with independent-particle optics (12 atoms, 96 k-points, 1 k-point for the optics, 27 empty bands): 31 s on 4 vCPUs (Intel Xeon).", "Together these used 13 vCPU-minutes."]}}